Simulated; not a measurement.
{"formula": "SiP2S6", "space_group": "R3", "property": "effective masses", "method": {"name": "r²SCAN+rVV10 without spin–orbit coupling or phonons, as the bare bands' conductivity masses, averaged over each edge's carriers at 300 K", "program": "The DFT code and BoltzTraP2 26.3.1", "known_error": "In our tests against HSE06 with spin–orbit coupling, r²SCAN's mean masses were 8% off for the electrons of 12 semiconductors and 13% off for the holes of nine, which were mostly too light."}, "notes": ["A carrier's mass is the harmonic mean over directions.", "The distance to the next band is the least at one k-point, among the states within 0.1 eV of the edge.", "Coordinates of k are in the reciprocal axes of the conventional cell.", "The remaining notes are on the crystal's structure and ground state.", "The gap in r²SCAN+rVV10 is typically 20 to 30% too narrow, by our tests."], "values": {"electron_mass_mₑ": 0.5, "electron_masses_by_direction_mₑ": {"in the ab plane": 0.47, "along c": 0.59}, "electron_density_of_states_mass_mₑ": 0.47, "effective_density_of_conduction_states_at_300_K_per_cm3": 8e+18, "conduction_bottom_at": "Γ", "distance_to_the_next_conduction_band_eV": 1.54, "hole_mass_mₑ": 1.8, "hole_masses_by_direction_mₑ": {"in the ab plane": 1.3, "along c": 8.0}, "hole_density_of_states_mass_mₑ": 6.3, "effective_density_of_valence_states_at_300_K_per_cm3": 4e+20, "valence_top_at": "near k = (0.64, −0.33, 0.95)", "distance_to_the_next_valence_band_eV": 0.19}, "structure": {"cell": {"a": 5.808, "c": 18.972}, "sites": [["Si", "3a", 0, 0, 0], ["P", "3a", 0, 0, 0.276], ["P", "3a", 0, 0, 0.3897], ["S", "9b", 0.0093, 0.3102, 0.0811], ["S", "9b", 0.0088, 0.6999, 0.9186]], "relaxed_in": "r²SCAN+rVV10", "starting_structure": "a calculated one from the Alexandria database"}, "ground_state": {"method": "r²SCAN+rVV10", "program": "dft", "energy_above_hull_meV_per_atom": 41, "magnetic_order": "none"}, "run_times": {"this_property": ["r²SCAN+rVV10 single point with band energies, 2 runs (9 atoms, 4×4×4 k-mesh): 6 s (bands at 1 k-point) and 10 s (bands at 56 k-points) on 4 vCPUs (AMD EPYC).", "r²SCAN+rVV10 single point with band energies, 4 runs (9 atoms, 4×4×4 k-mesh): from 8 s (bands at 262 k-points) to 11 s (bands at 320 k-points) on 16 vCPUs (AMD EPYC), summing to 39 s.", "BoltzTraP2, band interpolation and Boltzmann transport (9 atoms, 4 bands, 564 irreducible k-points): 11 s on 4 vCPUs (AMD EPYC).", "Together these used 12 vCPU-minutes."]}}